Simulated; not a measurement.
{"material": "amorphous Al₆₁B₃₉ oxide", "nominal_atomic_percent": {"Al": 24.4, "B": 15.6, "O": 60.0}, "how_its_cells_were_made": "The learned potential PET-MAD-S 1.6 cooled 6 melts of about 100 atoms (starting temperature 3300 to 3700 K) at 90 to 100 K/ps, with its pressure corrected to DFT's, to 45% of their starting temperature, and then to 300 K in a few ps. VASP, in r²SCAN+rVV10 without spin, then relaxed each glass's atoms and volume at 0 K. Springs kept the hot anions from pairing. So fast a quench leaves more disorder than a real glass has, and the composition may really crystallise or unmix.", "cell": "Number 3 of 6. One cell's values scatter about the glass's.", "atoms_in_the_cell": {"Al": 24, "B": 16, "O": 60}, "structure": {"method": "A learned potential's quench, last relaxed in r²SCAN+rVV10 by our DFT code.", "cubic_cell_side_angstrom": 10.174, "positions_angstrom": {"Al": [[9.2, 2.72, 9.26], [7.38, 3.9, 1.1], [4.18, 4.16, 0.56], [1.64, 1.83, 1.02], [7.41, 9.49, 0.83], [4.93, 3.56, 4.8], [0.48, 9.19, 0.46], [9.16, 1.84, 6.16], [1.05, 2.33, 4.02], [6.59, 6.53, 0.97], [2.28, 3.21, 9.09], [1.13, 1.05, 8.24], [2.23, 3.95, 6.31], [9.8, 7.74, 4.79], [4.84, 10.04, 6.21], [9.57, 4.99, 6.61], [0.69, 5.33, 3.82], [1.81, 5.78, 0.79], [7.53, 4.98, 8.45], [1.83, 0.04, 5.3], [7.99, 3.41, 4.22], [2.88, 7.77, 4.93], [0.69, 8.63, 7.49], [3.25, 9.53, 1.83]], "B": [[3.77, 5.5, 3.75], [6.95, 1.41, 2.36], [6.98, 0.58, 4.64], [3.86, 1.28, 3.71], [3.9, 7.8, 7.7], [1.38, 7.72, 2.47], [6.19, 2.07, 10.13], [7.64, 7.76, 3.27], [10.04, 3.79, 2.03], [4.73, 4.22, 7.67], [4.19, 1.29, 8.52], [4.32, 7.62, 10.04], [1.23, 5.85, 8.27], [8.23, 7.52, 7.1], [6.26, 5.67, 3.6], [6.27, 8.69, 8.31]], "O": [[7.46, 2.63, 9.68], [4.92, 6.24, 3.81], [8.3, 6.16, 7.27], [8.56, 8.55, 3.85], [2.59, 6.11, 4.19], [2.5, 1.33, 4.16], [0.43, 7.12, 3.19], [7.06, 8.06, 7.43], [4.36, 1.2, 7.17], [9.89, 6.01, 5.18], [4.09, 0.69, 2.54], [1.74, 2.74, 7.43], [6.5, 5.26, 2.2], [5.3, 1.44, 9.3], [8.97, 3.56, 5.75], [9.38, 4.12, 3.3], [1.42, 3.86, 4.76], [1.27, 7.58, 1.06], [2.91, 1.32, 9.06], [7.35, 2.68, 2.6], [6.66, 0.98, 1.07], [9.48, 1.52, 7.82], [3.93, 4.06, 8.79], [7.73, 1.69, 5.06], [1.52, 5.03, 9.36], [4.94, 8.82, 7.67], [0.82, 7.1, 8.36], [2.45, 8.4, 3.0], [6.47, 4.4, 4.48], [9.1, 4.17, 8.25], [1.23, 5.22, 7.03], [3.44, 7.49, 8.94], [0.55, 9.6, 8.98], [7.13, 7.97, 1.91], [6.41, 9.94, 5.52], [6.03, 4.5, 7.69], [6.68, 9.16, 9.47], [0.27, 1.17, 5.09], [6.87, 0.41, 3.27], [9.28, 8.26, 6.59], [1.2, 8.47, 5.28], [0.64, 2.46, 2.33], [1.66, 10.09, 7.0], [1.73, 0.09, 1.22], [4.81, 1.85, 4.51], [2.78, 3.11, 0.68], [3.5, 5.66, 1.09], [3.84, 4.15, 3.58], [0.91, 4.87, 2.01], [5.44, 6.86, 9.94], [4.07, 4.06, 6.38], [7.22, 6.67, 3.96], [7.51, 5.41, 10.14], [4.16, 8.57, 0.79], [9.2, 3.64, 0.91], [3.39, 7.28, 6.58], [3.56, 9.44, 5.15], [9.1, 9.59, 1.0], [0.72, 2.2, 9.71], [5.66, 3.25, 0.72]]}}, "density": {"method": "The volume that VASP's r²SCAN+rVV10 gave after the learned potential's quench.", "known_error": "It was 4% from the measured density (root mean square) in 45 oxide glasses and dense films.", "g_per_cm3": 2.81}, "thermal_conductivity": {"method": "Calculated by the harmonic theory of Allen and Feldman, in r²SCAN+rVV10 without spin, by our plane-wave PAW DFT code. That relaxed the cell's atoms again at its volume, to 0.003 eV/Å, and found its force constants by perturbation theory, at 500 eV and Γ. They were interpolated to 4×4×4 wavevectors, with the long-ranged forces of the Born charges. A mode's diffusivity sums its couplings to the others by the heat flux, and we gave that sum's delta function a Gaussian's standard deviation of 1.7 meV, which is four spacings of the lower half of the modes. The modes have Bose–Einstein statistics, and the structure is frozen at every temperature. Anharmonicity, the long free paths of sound waves, any electrons' heat and a film's interfaces are left out.", "known_error": "It usually reads low, and it failed its check on films. For about 55 bulk oxide glasses at room temperature, it gave a median 0.8 of the measured value, and 0.65 to 1.1 for eight in ten. About a quarter of those were measured as diffusivities, which we multiplied by our own heat capacities. For 19 oxide and nitride films the median was 0.8 too, but that range was 0.5 to 1.6, and it predicted the changes between one laboratory's films no better than assuming none. In–Zn and In–Ga–Zn oxides read 0.45 to 0.75, and no oxide of Hf or Zr could be checked. Other temperatures are nearly unchecked, and the cold values can be much lower still, as Si₃N₄'s was at 100 K.", "at_300_k_w_per_m_k": 1.11, "along_x_y_and_z_at_300_k_w_per_m_k": [1.12, 1.01, 1.19], "by_temperature_w_per_m_k": {"100 K": 0.453, "150 K": 0.688, "200 K": 0.869, "250 K": 1.01, "300 K": 1.11, "400 K": 1.24, "500 K": 1.33, "600 K": 1.38}}, "dielectric_response": {"method": "Perturbation theory in r²SCAN+rVV10 by our DFT code, on a shifted 2×2×2 mesh, with the ions' part from the harmonic modes at Γ. One soft mode can dominate that part in a cell.", "known_error": "These weren't themselves checked against measurements. In 356 oxide cells both constants were a median 2% above those of a method in VASP, whose static constant erred by about 25% against measured oxides. That one was 1.6 to 1.8 times too high for five of nine films with much La or Zr, and only 0.4 to 0.6 of the four highest measured constants, those of Nb₂O₅, SrTa₂O₆, LaLuO₃ and a bismuth borate.", "electronic_dielectric_constant": 2.65, "static_dielectric_constant": 6.7, "mean_born_charges_e": {"Al": 2.81, "B": 2.3, "O": -1.74}}, "run_times": ["r²SCAN+rVV10 relaxation, perturbation theory with a field and Allen–Feldman sums in our DFT code (100 atoms): 361 s on 16 vCPUs (AMD EPYC)."]}